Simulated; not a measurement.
{"series": "Capture at the levels of Li_Al–v_N in wurtzite AlN", "what_changes": "the charge", "about": "These values are gathered from the members' own records, and the series may have further members that aren't given here. A pair of members is compared in the methods that have both. The methods disagree on it if two put it in opposite orders, each by more than any stated margin, and it's otherwise too close to tell if one is within that margin. Signs are counted likewise. A percentage is null where the mean size is within the margin. Agreement between methods doesn't show that they're right.", "quantities": [{"quantity": "the level above the valence band, in eV", "methods_and_checks": ["DFT, in supercells of 120 to 224 sites, with the screened hybrid HSE06, r²SCAN with 1/ε∞ of exact exchange (DD-r²SCAN), the middle-range hybrid HISS and plain r²SCAN. Each has its own band edges and its own curves, along the line between the two charges' minima. A small v is a vacancy. HSE06's levels passed their lab check, missing 55 measured ones, mostly in Si, Ge and GaN, by 0.13 eV on average (10% of the gap), while HISS's and r²SCAN's failed it. HSE06's differences within a host missed by 0.14 eV, nearly their own mean size, its only three in oxides were about 0.4 eV too shallow, and no gate oxide or silicon nitride was checked."], "members": [{"member": "(+2/+1)", "note": "It's outside the gap in r²SCAN.", "HSE06": 0.32, "DD-r²SCAN": 0.85, "HISS": 0.77, "r²SCAN": -0.09}, {"member": "(+1/0)", "HSE06": 1.94, "DD-r²SCAN": 2.4, "HISS": 2.46, "r²SCAN": 1.28}, {"member": "(0/-1)", "HSE06": 2.06, "DD-r²SCAN": 2.66, "HISS": 2.62, "r²SCAN": 1.55}, {"member": "(-1/-2)", "HSE06": 5.45, "DD-r²SCAN": 5.97, "HISS": 6.05, "r²SCAN": 4.83}], "agreement": {"margin": 0.03, "all methods": {"on_each_member's_sign": {"agree": 3}, "on_each_pair's_order": {"agree": 6, "disagree": 0}}, "DD-r²SCAN against HSE06": {"on_each_member's_sign": {"agree": 4, "disagree": 0}, "on_each_pair's_order": {"agree": 6, "disagree": 0}, "mean_difference": 0.527, "mean_absolute_difference_as_percent_of_the_mean_size": 21.6, "mean_absolute_difference_in_changes_between_members_as_percent_of_their_mean_size": 2.8}, "HISS against HSE06": {"on_each_member's_sign": {"agree": 4, "disagree": 0}, "on_each_pair's_order": {"agree": 6, "disagree": 0}, "mean_difference": 0.532, "mean_absolute_difference_as_percent_of_the_mean_size": 21.8, "mean_absolute_difference_in_changes_between_members_as_percent_of_their_mean_size": 3.2}, "r²SCAN against HSE06": {"on_each_member's_sign": {"agree": 3}, "on_each_pair's_order": {"agree": 6, "disagree": 0}, "mean_absolute_difference_as_percent_of_the_mean_size": 22.5, "mean_absolute_difference_in_changes_between_members_as_percent_of_their_mean_size": 5.5}}}, {"quantity": "the mean of the two charges' relaxation energies, in eV", "methods_and_checks": ["DFT, in supercells of 120 to 224 sites, with the screened hybrid HSE06, r²SCAN with 1/ε∞ of exact exchange (DD-r²SCAN), the middle-range hybrid HISS and plain r²SCAN. Each has its own band edges and its own curves, along the line between the two charges' minima. A small v is a vacancy. These missed their lab check: 20 in HSE06, mostly in GaN, were too large by 0.17 eV on average (53% of their mean), as an offset and not a factor, though changes within a host were good to 28%."], "members": [{"member": "(+2/+1)", "HSE06": 0.74, "DD-r²SCAN": 0.86, "HISS": 0.94, "r²SCAN": 0.53}, {"member": "(+1/0)", "HSE06": 1.29, "DD-r²SCAN": 1.35, "HISS": 1.39, "r²SCAN": 1.22}, {"member": "(0/-1)", "DD-r²SCAN": 1.19, "HISS": 1.25, "r²SCAN": 1.08}, {"member": "(-1/-2)", "HSE06": 0.81, "DD-r²SCAN": 0.87, "HISS": 0.89, "r²SCAN": 0.81}]}, {"quantity": "the classical barrier to capturing an electron, in eV, where the level is in the gap and the curves give one under 2.5", "methods_and_checks": ["DFT, in supercells of 120 to 224 sites, with the screened hybrid HSE06, r²SCAN with 1/ε∞ of exact exchange (DD-r²SCAN), the middle-range hybrid HISS and plain r²SCAN. Each has its own band edges and its own curves, along the line between the two charges' minima. A small v is a vacancy. These missed their lab check: half of 16 in HSE06 were 0.12 to 2.3 eV where the measured activation energy is under 0.09, so a high one doesn't show that the real capture is slow."], "members": [{"member": "(+2/+1)", "note": "HSE06's is over 2.5."}, {"member": "(+1/0)"}, {"member": "(0/-1)"}, {"member": "(-1/-2)", "DD-r²SCAN": 0.01, "HISS": 0.03}]}, {"quantity": "the classical barrier to capturing a hole, in eV, where the level is in the gap and the curves give one under 2.5", "methods_and_checks": ["DFT, in supercells of 120 to 224 sites, with the screened hybrid HSE06, r²SCAN with 1/ε∞ of exact exchange (DD-r²SCAN), the middle-range hybrid HISS and plain r²SCAN. Each has its own band edges and its own curves, along the line between the two charges' minima. A small v is a vacancy. These missed their lab check: half of 16 in HSE06 were 0.12 to 2.3 eV where the measured activation energy is under 0.09, so a high one doesn't show that the real capture is slow."], "members": [{"member": "(+2/+1)", "note": "DD-r²SCAN's rests on an extended curve.", "HSE06": 0.05, "DD-r²SCAN": 0.0, "HISS": 0.01}, {"member": "(+1/0)", "r²SCAN": 0.01}, {"member": "(0/-1)", "note": "HSE06's, DD-r²SCAN's, HISS's and r²SCAN's rest on an extended curve."}, {"member": "(-1/-2)", "note": "HSE06's is over 2.5."}]}]}